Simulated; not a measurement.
{"step": "Ru(acac)* + O* → Ru* + CH3C(O)2CHC(CH3)O*", "abbreviations": {"acac": "acetylacetonate, C5H7O2"}, "face": "Ru(0001)", "about": "Part of a network of reactions for the thermal atomic layer deposition of Ru on itself. The slab was cut from the crystal at rev-vdW-DF2's lattice (a = 2.711, c = 4.276 Å), and is 6.4 Å thick, with its lowest 50% of atoms held. In rev-vdW-DF2's tests of this slab with Cl, CO and an adatom, a finer k-mesh than the energies' moved an energy of adsorption by up to 0.01 eV (0.5%), a wider cell (where the site was the same) by 0.01 eV (0.6%), and more held layers by 0.07 eV (3.3%), where the percentages are of those energies' mean size.", "method": "Plane-wave PAW DFT in our DFT code. rev-vdW-DF2 made the structures and vibrations, from starts that learned potentials proposed, and r²SCAN+rVV10, optB88-vdW and RPBE are single points on those structures. optB88-vdW is close kin to rev-vdW-DF2, so their agreement shows little, and RPBE has no dispersion, so it binds large fragments too weakly. A star marks what is adsorbed. Each fragment is alone in its cell on a clean face, where a film that grows is crowded and rough. Energies are electronic, with no zero-point energy unless they say so. The slab is Ru64, with its lowest 32 atoms held, in a cell of 1.02 nm² by 27.5 Å, with a dipole correction. Its k-mesh is 2×2 shifted for structures and 3×3 shifted for energies, which are extrapolated from a Gaussian smearing of 0.2 eV. Each energy had a search for lower electronic states. rev-vdW-DF2's also tested for a magnet, and the other methods have spin only where it found one. Wavenumbers are with the slab held still, so by the reduced mass the stretch of a bond to one of its atoms is too low, by up to about half where that atom is much the lighter. Reactants and products are each at their lowest found, and apart, from runs that aren't among those timed here. Atoms count as bonded within 1.22 times the sum of their covalent radii plus 0.1 Å, and hollows of different stacking aren't told apart.", "search": "The learned potential PET-MAD began 32 scans, and refined the lowest, which it also tried at 24 other places. Another learned potential climbed from 32 copies of the lowest tops. DFT tried 2 of the lowest paths, and a lower one may exist. Moves between sites and conformers are taken to be faster than the step. One calculator jumped between all these structures, which is the likely cause of any warning on its trajectory's energy.", "known_errors": ["Against 15 barriers of small molecules on Ru, Rh, Ir and NiAl, derived from measurements (three are those of functionals that match molecular beams, one of them RPBE), the mean absolute error was 0.41 eV (46% of the mean size) in rev-vdW-DF2, 0.50 (55%) in r²SCAN+rVV10, 0.35 (39%) in optB88-vdW and 0.16 (18%) in RPBE. On average rev-vdW-DF2 put the 7 from the gas 0.56 eV (77%) too low, the 5 splittings on the surface 0.29 eV (31%) too low and the 3 recombinations 0.28 eV (22%) too high. In rev-vdW-DF2, 29 differences between them of over 0.2 eV (0.87 on average) were 58% off, and 86% had the right sign. So rev-vdW-DF2 missed our pass mark (0.2 eV and 25%, with differences under 50% off and 85% right in sign). RPBE met it. Trends between faces are barely tested. No measured case had a halogen, a precursor or a large ligand, or was on Mo or a silicide.", "In all 26 whole reactions that were checked against tabulated enthalpies (of metal halides, carbonyls and RuO₄), all four methods put the way from the gaseous precursor to the film too far uphill, by a mean 1.6 to 1.9 eV a molecule (47% to 57% of the mean size). Their spread doesn't show this error, and how it's shared among the steps is unknown.", "A random 162 steps were searched again on PET-MAD alone, about three times as hard and from another seed. In rev-vdW-DF2 its top was over 0.1 eV lower (about 14% of a typical barrier) in 24, and that much higher in 11. Only 10 of the lower ones were converged saddles that lead to the products, and those were at most 0.5 eV lower.", "As a test of the program alone, VASP made r²SCAN+rVV10 single points on the same structures for 1099 steps of smaller fragments without spin. Its barriers differed from our DFT code's by a mean 0.004 eV (0.6% of their mean size), and by at most 0.03."], "outcome": "The top is a saddle that was converged on DFT's forces, with a negative curvature along its mode. DFT relaxations from its two sides gave the structures before and after it. Those could stop at 0.05 eV/Å, so either may be a shelf and no true minimum. It's the highest point of a path of several stages, not all of which DFT followed.", "top_above_the_reactants_eV": {"rev-vdW-DF2": 1.67, "r²SCAN+rVV10": 1.74, "optB88-vdW": 1.77, "RPBE": 2.29, "range": "0.62 eV, 33% of their mean size (0.10 eV without RPBE)"}, "reaction_energy_eV": {"rev-vdW-DF2": 0.95, "r²SCAN+rVV10": 0.94, "optB88-vdW": 1.08, "RPBE": 1.66, "range": "0.72 eV, 62% of their mean size (0.14 eV without RPBE)", "signs": "agree"}, "rates": {"about": "By transition-state theory, at kT/h over the highest in free energy of the top and the two sides, with no tunnelling, diffusion or count of equivalent paths. Where two fragments meet, a constant is per site, and is to be multiplied by both coverages. The adsorbate's atoms vibrate harmonically on a rigid slab, with imaginary modes and those under 50 cm⁻¹ raised to that, which understates the entropy of what is loosely bound.", "°C": [200, 300, 400], "forward": {"rev-vdW-DF2_zero_point_change_to_the_top_eV": -0.05, "rev-vdW-DF2_prefactor_over_the_top_at_300_°C_per_s": "1.2e+11", "log10_rate_constant_per_s": {"rev-vdW-DF2": [-6.1, -3.1, -1.0], "r²SCAN+rVV10": [-7.0, -3.8, -1.6], "optB88-vdW": [-7.2, -4.0, -1.8], "RPBE": [-12.8, -8.6, -5.7], "range": [6.7, 5.5, 4.7], "range_without_RPBE": [1.1, 0.9, 0.8]}}, "backward": {"rev-vdW-DF2_zero_point_change_to_the_top_eV": -0.03, "rev-vdW-DF2_prefactor_over_the_top_at_300_°C_per_s": "1.2e+13", "log10_rate_constant_per_s": {"rev-vdW-DF2": [5.7, 7.0, 7.9], "r²SCAN+rVV10": [4.7, 6.2, 7.3], "optB88-vdW": [6.0, 7.3, 8.2], "RPBE": [6.5, 7.7, 8.5], "range": [1.8, 1.5, 1.2], "range_without_RPBE": [1.3, 1.1, 0.9]}}}, "in_rev-vdW-DF2": {"apart": {"Ru(acac)*": "Ru to 3 Ru; O to 1 Ru", "O*": "O to 3 Ru", "Ru*": "Ru to 3 Ru", "CH3C(O)2CHC(CH3)O*": "O to 1 Ru (×3); C to 1 Ru"}, "along_the_path": {"before": {"eV_against_the_top_on_the_structures_mesh": -0.84, "parting_Ru1–O15_Å": 2.02, "forming_C6–O16_Å": 3.55, "bonded": "Ru to 3 Ru; O to 1 Ru (×2); C to 1 Ru (×2)"}, "top": {"eV_against_the_top_on_the_structures_mesh": 0.0, "parting_Ru1–O15_Å": 2.01, "forming_C6–O16_Å": 1.97, "bonded": "Ru to 3 Ru; O to 1 Ru (×2); C to 1 Ru (×2)"}, "after": {"eV_against_the_top_on_the_structures_mesh": -0.83, "parting_Ru1–O15_Å": 2.04, "forming_C6–O16_Å": 1.38, "bonded": "Ru to 3 Ru; O to 3 Ru; C to 1 Ru (×2); O to 1 Ru"}}, "at_the_top": {"bonds_to_the_slab_Å": {"Ru1–Ru(s)": [2.33, 2.47, 2.62], "O7–Ru(s)": [2.11], "C8–Ru(s)": [2.21], "C10–Ru(s)": [2.27], "O15–Ru(s)": [2.16]}, "own_bonds_Å": {"C2–C6": 1.51, "C6–O7": 1.29, "C6–C8": 1.51, "C8–C10": 1.43, "C10–C11": 1.51, "Ru1–O15": 2.01, "C10–O15": 1.39, "Ru1–O16": 1.79}, "bader_charge_e": -0.67, "bader_charges_e": {"Ru1": 0.72, "C2": 0.05, "C6": 0.89, "O7": -1.09, "C8": -0.13, "C10": 0.42, "C11": 0.01, "O15": -0.98, "O16": -0.74}, "work_function_eV": {"clean": 5.3, "with_it": 4.61}, "d_band_centre_of_the_bonded_atoms_when_clean_eV": -1.46, "largest_move_of_a_slab_atom_Å": 0.18, "wavenumbers_cm-1": "295i 75 85 106 142 151 166 194 201 229 244 262 268 296 297 329 406 434 467 549 581 619 698 774 828 868 960 977 990 1003 1099 1151 1242 1327 1343 1347 1358 1394 1419 1425 1438 2708 2921 2936 2959 3019 3022 3060", "structure_Å": "Ru1 0.00 0.00 1.85; C2 1.61 2.88 4.31; H3 2.41 3.63 4.43; H4 1.83 2.01 4.94; H5 0.66 3.33 4.62; C6 1.52 2.50 2.85; O7 1.02 3.39 2.07; C8 2.69 1.70 2.32; H9 3.61 2.21 2.67; C10 2.91 0.29 2.19; C11 4.16 -0.35 2.74; H12 5.01 0.34 2.76; H13 4.46 -1.28 2.19; H14 3.94 -0.71 3.77; O15 1.88 -0.64 2.16; O16 0.09 1.19 3.19; Ru(s) -1.31 -1.13 0.08; Ru(s) 1.58 -1.12 0.08; Ru(s) 0.15 1.35 -0.05; Ru(s) 1.49 3.61 0.03; Ru(s) 2.94 1.31 0.16"}}, "run_times": ["a search for a fragment's poses with the learned potential PET-MAD (79 atoms): 396 s on 16 vCPUs (Intel Xeon).", "a search for a step's saddles with the learned potential PET-MAD (80 atoms): 1,690 s on 16 vCPUs (AMD EPYC).", "rev-vdW-DF2 search for a saddle and its ends in our DFT code, with the learned potential PET-MAD choosing the steps (80 atoms): 769 s on 16 vCPUs (AMD EPYC).", "rev-vdW-DF2 relaxation of a slab in our DFT code (64 atoms): 29 s on 16 vCPUs (AMD EPYC).", "rev-vdW-DF2 single point on a slab in our DFT code, with a search for lower electronic states, 3 runs (64 to 80 atoms): 17 to 258 s each on 16 vCPUs (AMD EPYC).", "r²SCAN+rVV10 single point on a slab in our DFT code, with a search for lower electronic states, 2 runs (64 to 80 atoms): 155 to 195 s each on 16 vCPUs (AMD EPYC).", "optB88-vdW single point on a slab in our DFT code, with a search for lower electronic states, 2 runs (64 to 80 atoms): 38 to 50 s each on 16 vCPUs (AMD EPYC).", "RPBE single point on a slab in our DFT code, with a search for lower electronic states, 2 runs (64 to 80 atoms): 31 to 46 s each on 16 vCPUs (AMD EPYC).", "searches for saddles and their ends with a learned potential, and not DFT (80 atoms): 20 s on one shared H100.", "rev-vdW-DF2 force constants of an adsorbate by finite differences in our DFT code, 3 runs (80 atoms): 426 to 626 s each on 16 vCPUs (AMD EPYC)."]}